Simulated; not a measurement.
{"formula": "Y(NH3)(BH4)3", "space_group": "Cmc2_1", "property": "orbital make-up of the electronic states", "method": {"name": "r²SCAN+rVV10, with Löwdin's projections of the states", "program": "our DFT code", "known_error": "In our tests on 61 crystals, our DFT code and VASP agreed within 0.05 eV on a centre and 1 point on a share nine times in ten, but another choice of orbitals often changes a share by 10 to 60% of itself, and typically moves a centre by 0.1 eV, or by 0.3 for an early metal's d and 0.7 for a metal's p."}, "notes": ["Our DFT code projects the states on free atoms' orbitals, made orthogonal by Löwdin's method, and our own script averages over energy, so counts and shares are approximate.", "A shell's centre is the mean energy of the middle 80% of its filled states, over all its element's atoms, and its marks are the means around their 10% and 90% points. Its count includes its share of the bonds, so a formally empty shell has one too.", "What a shell has below the lowest energy that is counted, as in the 2s bands of N, O and F, is left out, so its count can be short.", "Energies are from the valence-band top, and states are counted down to −12 eV. A shell may have gaps between its marks, so its centre is a mean and needn't be a level. Weight in a distant band can pull a mark far out, and the centre too.", "The shares of the highest filled and the lowest empty state are means over any states that are degenerate with them. Those within 0.3 eV can differ, since a flatter band nearby can outweigh that state.", "The rest of the states lies in shells that aren't named, such as most elements' outer s, or in no orbital, as between the atoms. Most metals' empty p shells aren't projected on, so their neighbours' counts and shares take in part of that weight.", "The d shell of Y is wide enough to take in part of the neighbours' states, so its weight in the filled states can be too high.", "The remaining notes are on the crystal's structure and ground state.", "The gap in r²SCAN+rVV10 is typically 20 to 30% too narrow, by our tests."], "structure": {"cell": {"a": 7.768, "b": 7.661, "c": 11.564}, "sites": [["N", "4a", 0, 0.2343, -0.0099], ["H", "4a", 0, 0.0854, 0.3421], ["H", "4a", 0, 0.1031, 0.9744], ["H", "4a", 0, 0.1653, 0.5079], ["H", "8b", 0.1052, 0.283, 0.9486], ["H", "8b", 0.1272, 0.2993, 0.3842], ["H", "8b", 0.1276, 0.0266, 0.1714], ["H", "8b", 0.1488, 0.4858, 0.5927], ["H", "8b", 0.1642, 0.4769, 0.7688], ["H", "8b", 0.2065, 0.2673, 0.674], ["Y", "4a", 0, 0.2939, 0.1988], ["B", "4a", 0, 0.21, 0.4087], ["B", "8b", 0.2231, 0.4259, 0.6766]], "relaxed_in": "r²SCAN+rVV10", "starting_structure": "a calculated one from the Materials Project"}, "values": {"filled_shells": {"N 2p": {"electrons_per_atom": 4.3, "centre_eV": -4.02, "lower_mark_eV": -5.6, "upper_mark_eV": -1.1}, "H 1s": {"electrons_per_atom": 0.9, "centre_eV": -2.79, "lower_mark_eV": -6.8, "upper_mark_eV": -0.4}, "Y 4d": {"electrons_per_atom": 1.5, "centre_eV": -2.3, "lower_mark_eV": -6.4, "upper_mark_eV": -0.9}, "B 2p": {"electrons_per_atom": 2.7, "centre_eV": -1.23, "lower_mark_eV": -2.4, "upper_mark_eV": -0.3}}, "shares_within_0.3_eV_of_the_valence_band_top_percent": {"H 1s": 49, "B 2p": 45, "N 2p": 4, "Y 4d": 1, "the rest": 1}, "shares_within_0.3_eV_of_the_conduction_band_bottom_percent": {"Y 4d": 71, "B 2p": 23, "H 1s": 4, "the rest": 3}, "shares_of_the_highest_filled_state_percent": {"H 1s": 52, "B 2p": 47, "the rest": 1}, "shares_of_the_lowest_empty_state_percent": {"Y 4d": 69, "B 2p": 25, "H 1s": 4, "the rest": 2}}, "ground_state": {"method": "r²SCAN+rVV10", "program": "our DFT code", "energy_above_hull_meV_per_atom": 8, "magnetic_order": "none"}, "run_times": {"this_property": ["Our DFT code, r²SCAN+rVV10 single point with density of states (40 atoms, 75 k-points, 500-point k-mesh for the density of states): 45 s on 16 vCPUs (AMD EPYC)."]}}